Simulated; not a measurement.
{"formula": "NaLi3SiO4", "space_group": "I4_1/a", "property": "point defect", "of": {"defect": "Tm on Na's site"}, "method": {"name": "HSE06 supercell at one k-point, with the atoms held where r²SCAN left them after a search in PBEsol, and corrected for its size, with the 4f electrons of Tm held in the core, as many as Tm³⁺ has", "program": "VASP 6.6.1, with our DFT code for the band gap and the permittivities, and pydefect 0.10.1 for the correction", "known_error": "This sort of defect wasn't checked systematically, but donors' levels deeper than 0.1 eV were 0.3 eV from measured ones on average, and anion vacancies' 0.5 eV; any level at which the 4f shell of Tm gains or loses an electron is missing, and so is any charge that needs one."}, "notes": ["Charges from +2 to 0 were calculated, in a supercell of 72 atoms whose images lie 9.9 Å apart. There, at one mean-value k-point, away from Γ, VASP relaxed eleven defect structures with PBEsol, and then, with r²SCAN, the best at each charge that the defect held. A relaxation stops, often at its first step in the second functional, once it is predicted to gain under 4 meV more in the first or 8 meV in the second, and that gain is counted. One that runs out of steps may have up to 50 meV left. The size correction (after Kumagai and Oba) uses a static permittivity of 7.4 to 8.1 by axis.", "Only the nearest neighbours are listed, so longer bonds may be left out.", "The remaining notes are on the crystal's structure and ground state.", "The gap in r²SCAN is typically 20 to 30% too narrow, by our tests."], "caution": "Some of these results are doubtful; see the notes after them.", "structure": {"origin_choice": 2, "cell": {"a": 10.731, "c": 12.571}, "sites": [["Na", "16f", 0.2214, 0.0136, 0.4046], ["Li", "16f", 0.0003, 0.385, 0.3212], ["Li", "16f", 0.0201, 0.092, 0.056], ["Li", "16f", 0.03, 0.0895, 0.5632], ["Si", "16f", 0.0383, 0.0691, 0.8054], ["O", "16f", 0.0397, 0.3982, 0.9138], ["O", "16f", 0.0519, 0.4234, 0.7009], ["O", "16f", 0.0829, 0.4235, 0.1834], ["O", "16f", 0.0951, 0.4138, 0.453]], "relaxed_in": "r²SCAN", "starting_structure": "a measured one from the Crystallography Open Database"}, "values": {"host_band_gap_eV": 6.47, "stable_charges": [2, 1, 0], "further_charges_may_be_stable": true, "transition_levels": [{"charges": "+2/+1", "above_valence_band_eV": 5.16, "below_conduction_band_eV": 1.31}, {"charges": "+1/0", "above_valence_band_eV": 5.66, "below_conduction_band_eV": 0.82}]}, "ground_state": {"method": "r²SCAN", "program": "our DFT code", "energy_above_hull_meV_per_atom": 0, "magnetic_order": "none"}, "notes_on_the_results": {"notes": ["VASP then ran HSE06 on three of the defect's structures and on the perfect cell, with the atoms held. Those are the states that were stable in r²SCAN or might become so, and the hybrid hasn't tested any other charge. The valence-band top is the perfect cell's highest level, moved by r²SCAN's step from its k-point to the true top, and the gap of 6.5 eV is HSE06's by our DFT code.", "As the Fermi level rises through the gap, the defect's charge goes from +2 to +1, then 0. (+2/+1) lies 5.16 eV above the valence-band top and 1.31 eV below the conduction-band bottom. (+1/0) lies 5.66 eV above the valence-band top and 0.82 eV below the conduction-band bottom. No negative state was found to be stable in the gap.", "Counting from the valence-band top, the study from r²SCAN's energies, in the same gap, has (+2/+1) at 5.16 eV; (+1/0) at 5.72 eV.", "At a charge of +2, it has 6 O at 2.19 to 2.53 Å and 3 Li at 2.92 to 3.11 Å, where Na had 6 O at 2.41 to 2.74 Å and 3 Li at 2.82 to 2.93 Å. At a charge of +1, with one unpaired electron and 76% of the atoms' spin on one Tm, it has 5 O at 2.21 to 2.58 Å and 3 Li at 2.88 to 3.00 Å, where Na had 6 O at 2.41 to 2.74 Å and 3 Li at 2.82 to 2.93 Å (of which 1 O is now 3.01 Å away), and lies 0.4 Å off the site. At a charge of 0, it has 4 O at 2.20 to 2.27 Å and 3 Li at 2.89 to 2.94 Å, where Na had 6 O at 2.41 to 2.74 Å and 3 Li at 2.82 to 2.93 Å (of which 2 O are now 3.28 to 3.49 Å away), and lies 0.9 Å off the site, and one Na atom has moved 0.8 Å away from the defect's site.", "The 4f electrons of Tm are held in the core, so any band edge, level or trapping that they would bring is left out. No run was made at a negative charge, since the search stops where PBEsol shows no level of the defect's own for more electrons, so such a state isn't ruled out.", "HSE06 often makes so wide a gap too narrow, by a few tenths of an eV or, in the widest, by over 2 eV, so levels may lie further from one edge or both than is given, and one just inside the true gap may be missed."]}, "run_times": {"this_property": ["Our DFT code, r²SCAN single point (72 atoms, 16 k-points): 7 s on 16 vCPUs (AMD EPYC).", "Our DFT code, HSE06 single point with band energies (72 atoms, 2×2×2 k-mesh, bands at 2 k-points): 4.9 min on 16 vCPUs (AMD EPYC).", "Our DFT code, r²SCAN single point with band energies (72 atoms, 3×3×3 k-mesh, bands at 4 k-points): 11 s on 16 vCPUs (AMD EPYC).", "Our DFT code, r²SCAN DFPT Γ-point phonons, permittivity and Born charges with their ground state (72 atoms, 16 k-points, further k-points of its own for the field's response): 4.5 min on 16 vCPUs (AMD EPYC).", "pydefect, finite-size charge corrections, 10 runs: 2 to 4 s each on 4 vCPUs (AMD EPYC), summing to 31 s.", "Its runs, timed or not, include those on the perfect crystal, and the semilocal search for the defect's structures."]}}